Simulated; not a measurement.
{"formula": "OsAl2", "space_group": "I4/mmm", "property": "cell", "units": {"volume": "Å³ per atom", "a": "Å", "c": "Å"}, "notes": ["A calculated cell leaves out zero-point and thermal expansion, unless its method names them.", "The starting structure is a calculated one from the Materials Project, with 3 atoms in the primitive cell.", "A method without structure_from relaxed the crystal itself. Its time sums all of its runs on this crystal, with any search of magnetic orders. A method with structure_from starts from that ground state, whose runs its time leaves out, and so does one with relaxed_again_from, which then relaxes the crystal by its own method. Runs on elements and free atoms, which many crystals share, are mostly left out too. Machines differ, so like runs' times can differ severalfold. K-points are counted before symmetry."], "calculated": {"learned potentials": [{"method": "MACE-MPA-0 (a learned potential that was trained on PBE), at its own relaxed structure and not DFT's", "program": "UPET 0.3.1; MACE 0.3.16; ASE 3.30", "calculation": "a look by learned potentials", "values": {"volume": 13.78}, "vCPU_hours": 0.28, "longest_run": "The learned potentials MACE-MPA-0, PET-MAD, PET-OMat and PET-OMATPES, relaxation in each (17 atoms): 32 s on 4 vCPUs (Intel Xeon)", "time_is_shared_with": ["PET-MAD", "PET-OMATPES", "PET-OMat"]}, {"method": "PET-MAD (a learned potential that was trained on r²SCAN), at its own relaxed structure and not DFT's", "program": "UPET 0.3.1; MACE 0.3.16; ASE 3.30", "calculation": "a look by learned potentials", "values": {"volume": 13.89}, "vCPU_hours": 0.28, "longest_run": "The learned potentials MACE-MPA-0, PET-MAD, PET-OMat and PET-OMATPES, relaxation in each (17 atoms): 32 s on 4 vCPUs (Intel Xeon)", "time_is_shared_with": ["PET-OMATPES", "PET-OMat", "MACE-MPA-0"]}, {"method": "PET-OMat (a learned potential that was trained on PBE), at its own relaxed structure and not DFT's", "program": "UPET 0.3.1; MACE 0.3.16; ASE 3.30", "calculation": "a look by learned potentials", "values": {"volume": 14.1}, "vCPU_hours": 0.28, "longest_run": "The learned potentials MACE-MPA-0, PET-MAD, PET-OMat and PET-OMATPES, relaxation in each (17 atoms): 32 s on 4 vCPUs (Intel Xeon)", "time_is_shared_with": ["PET-MAD", "PET-OMATPES", "MACE-MPA-0"]}, {"method": "PET-OMATPES (a learned potential that was trained on r²SCAN), at its own relaxed structure and not DFT's", "program": "UPET 0.3.1; MACE 0.3.16; ASE 3.30", "calculation": "a look by learned potentials", "values": {"volume": 13.79}, "vCPU_hours": 0.28, "longest_run": "The learned potentials MACE-MPA-0, PET-MAD, PET-OMat and PET-OMATPES, relaxation in each (17 atoms): 32 s on 4 vCPUs (Intel Xeon)", "time_is_shared_with": ["PET-MAD", "PET-OMat", "MACE-MPA-0"]}], "the local density approximation": [{"method": "LDA", "program": "our DFT code", "values": {"volume": 13.48, "a": 3.134, "c": 8.234}, "vCPU_hours": 0.043, "longest_run": "Our DFT code, LDA single point (3 atoms, 864 k-points): 7 s on 4 vCPUs (Intel Xeon)"}], "GGAs": [{"method": "AM05", "program": "VASP 6.6.1", "values": {"volume": 13.73, "a": 3.149, "c": 8.306}}, {"method": "BLYP", "program": "our DFT code", "values": {"volume": 14.51, "a": 3.227, "c": 8.362}, "vCPU_hours": 0.052, "longest_run": "Our DFT code, BLYP single point with band energies (3 atoms, 512 k-points, bands at 286 k-points): 7 s on 4 vCPUs (Intel Xeon)"}, {"method": "PBE", "program": "VASP 6.6.1", "values": {"volume": 14.08, "a": 3.183, "c": 8.338}}, {"method": "PBE", "program": "our DFT code", "values": {"volume": 14.09, "a": 3.183, "c": 8.342}, "vCPU_hours": 0.044, "longest_run": "Our DFT code, PBE relaxation (3 atoms, 512 k-points, 6 steps): 10 s on 4 vCPUs (Intel Xeon)"}, {"method": "PBEsol", "program": "our DFT code", "values": {"volume": 13.77, "a": 3.156, "c": 8.296}, "vCPU_hours": 0.051, "longest_run": "Our DFT code, PBEsol relaxation (3 atoms, 512 k-points, 7 steps): 8 s on 4 vCPUs (Intel Xeon)"}, {"method": "PBEsol", "program": "VASP 6.6.1", "values": {"volume": 13.78, "a": 3.156, "c": 8.301}}, {"method": "revPBE", "program": "our DFT code", "values": {"volume": 14.25, "a": 3.195, "c": 8.376}, "vCPU_hours": 0.044, "longest_run": "Our DFT code, revPBE relaxation (3 atoms, 512 k-points, 6 steps): 7 s on 4 vCPUs (Intel Xeon)"}, {"method": "RPBE", "program": "our DFT code", "values": {"volume": 14.31, "a": 3.199, "c": 8.387}, "vCPU_hours": 0.046, "longest_run": "Our DFT code, RPBE relaxation (3 atoms, 512 k-points, 6 steps): 7 s on 4 vCPUs (Intel Xeon)"}], "GGAs with dispersion forces": [{"method": "BEEF-vdW", "program": "VASP 6.6.1", "values": {"volume": 14.08, "a": 3.183, "c": 8.342}}, {"method": "optB86b-vdW", "program": "VASP 6.6.1", "values": {"volume": 13.94, "a": 3.173, "c": 8.308}}, {"method": "optB88-vdW", "program": "VASP 6.6.1", "values": {"volume": 14.08, "a": 3.188, "c": 8.312}}, {"method": "PBE+D3", "program": "our DFT code", "values": {"volume": 13.68, "a": 3.152, "c": 8.262}, "vCPU_hours": 0.046, "longest_run": "Our DFT code, PBE+D3 relaxation (3 atoms, 512 k-points, 6 steps): 7 s on 4 vCPUs (Intel Xeon)"}, {"method": "rev-vdW-DF2", "program": "VASP 6.6.1", "values": {"volume": 13.95, "a": 3.174, "c": 8.307}}, {"method": "revPBE+D3", "program": "our DFT code", "values": {"volume": 13.49, "a": 3.136, "c": 8.229}, "vCPU_hours": 0.042, "longest_run": "Our DFT code, revPBE+D3 relaxation (3 atoms, 512 k-points, 5 steps): 6 s on 4 vCPUs (Intel Xeon)"}, {"method": "rVV10", "program": "VASP 6.6.1", "values": {"volume": 14.27, "a": 3.199, "c": 8.367}}, {"method": "vdW-DF-cx", "program": "VASP 6.6.1", "values": {"volume": 13.87, "a": 3.164, "c": 8.311}}, {"method": "vdW-DF2", "program": "VASP 6.6.1", "values": {"volume": 14.71, "a": 3.243, "c": 8.394}}, {"method": "vdW-DF3-opt2", "program": "VASP 6.6.1", "values": {"volume": 13.91, "a": 3.171, "c": 8.3}}], "meta-GGAs": [{"method": "LAK", "program": "VASP 6.6.1", "values": {"volume": 13.92, "a": 3.169, "c": 8.316}}, {"method": "MS2", "program": "VASP 6.6.1", "values": {"volume": 13.75, "a": 3.15, "c": 8.314}}, {"method": "OFR2", "program": "VASP 6.6.1", "values": {"volume": 13.73, "a": 3.155, "c": 8.277}}, {"method": "revTPSS", "program": "VASP 6.6.1", "values": {"volume": 13.76, "a": 3.151, "c": 8.313}}, {"method": "r²SCAN", "program": "our DFT code", "values": {"volume": 13.8, "a": 3.157, "c": 8.31}, "vCPU_hours": 0.061, "longest_run": "Our DFT code, r²SCAN single point with band energies (3 atoms, 512 k-points, bands at 286 k-points): 12 s on 4 vCPUs (Intel Xeon)"}, {"method": "r²SCAN", "program": "VASP 6.6.1", "values": {"volume": 13.77, "a": 3.154, "c": 8.304}}, {"method": "r²SCAN", "program": "ABINIT 10.8.3", "values": {"volume": 13.81, "a": 3.158, "c": 8.308}}, {"method": "r²SCAN+D3", "program": "our DFT code", "values": {"volume": 13.63, "a": 3.144, "c": 8.274}, "vCPU_hours": 0.049, "longest_run": "Our DFT code, r²SCAN+D3 single point (3 atoms, 1,152 k-points): 9 s on 4 vCPUs (Intel Xeon)"}, {"method": "r²SCAN+D4", "program": "our DFT code", "values": {"volume": 13.69, "a": 3.149, "c": 8.287}, "vCPU_hours": 0.043, "longest_run": "Our DFT code, r²SCAN+D4 relaxation (3 atoms, 512 k-points, 5 steps): 7 s on 4 vCPUs (Intel Xeon)"}, {"method": "r²SCAN+rVV10", "program": "our DFT code", "values": {"volume": 13.73, "a": 3.151, "c": 8.297}, "vCPU_hours": 0.05, "longest_run": "Our DFT code, r²SCAN+rVV10 single point with band energies (3 atoms, 512 k-points, bands at 286 k-points): 8 s on 4 vCPUs (Intel Xeon)"}, {"method": "r²SCAN-L", "program": "VASP 6.6.1", "values": {"volume": 13.84, "a": 3.167, "c": 8.279}}, {"method": "SCAN", "program": "VASP 6.6.1", "values": {"volume": 13.62, "a": 3.136, "c": 8.306}}], "hybrid functionals": [{"method": "B3LYP", "program": "our DFT code", "values": {"volume": 14.08, "a": 3.188, "c": 8.312}, "vCPU_hours": 0.33, "longest_run": "Our DFT code, B3LYP single point (3 atoms, 243 k-points, spin-polarised): 17 s on 16 vCPUs (Intel Xeon)"}, {"method": "HSE06", "program": "our DFT code", "values": {"volume": 13.73, "a": 3.151, "c": 8.296}, "vCPU_hours": 0.58, "longest_run": "Our DFT code, HSE06 single point (3 atoms, 243 k-points, spin-polarised): 54 s on 16 vCPUs (Intel Xeon)"}, {"method": "HSE06", "program": "VASP 6.6.1", "values": {"volume": 13.71, "a": 3.151, "c": 8.286}}, {"method": "HSE06+D3", "program": "our DFT code", "values": {"volume": 13.23, "a": 3.112, "c": 8.196}, "vCPU_hours": 0.49, "longest_run": "Our DFT code, HSE06+D3 relaxation (3 atoms, 243 k-points, 5 steps): 43 s on 16 vCPUs (Intel Xeon)"}, {"method": "HSEsol", "program": "our DFT code", "values": {"volume": 13.53, "a": 3.135, "c": 8.263}, "vCPU_hours": 0.58, "longest_run": "Our DFT code, HSEsol relaxation (3 atoms, 243 k-points, 4 steps): 36 s on 16 vCPUs (Intel Xeon)"}, {"method": "PBE0", "program": "our DFT code", "values": {"volume": 13.72, "a": 3.151, "c": 8.296}, "vCPU_hours": 0.47, "longest_run": "Our DFT code, PBE0 relaxation (3 atoms, 243 k-points, 5 steps): 29 s on 16 vCPUs (Intel Xeon)"}, {"method": "r²SCAN0", "program": "our DFT code", "values": {"volume": 13.57, "a": 3.136, "c": 8.275}, "vCPU_hours": 0.37, "longest_run": "Our DFT code, r²SCAN0 single point (3 atoms, 243 k-points, spin-polarised): 20 s on 16 vCPUs (Intel Xeon)"}, {"method": "r²SCANh", "program": "our DFT code", "values": {"volume": 13.71, "a": 3.148, "c": 8.299}, "vCPU_hours": 0.41, "longest_run": "Our DFT code, r²SCANh single point (3 atoms, 243 k-points, spin-polarised): 23 s on 16 vCPUs (Intel Xeon)"}]}}